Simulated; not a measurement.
{"formula": "LiBH4", "space_group": "Pnma", "property": "relaxed structure and ground state", "method": {"name": "PBEsol", "program": "VASP 6.6.1", "in_general": "The crystal is relaxed with density functional theory in VASP, a plane-wave PAW code, using PBEsol, a GGA functional, with spin. DFT starts from a learned potential's guess (PET-MAD or PET-OMat) where that lies near the starting structure, and from the starting structure too where the guess goes far. A few collinear magnetic orders are tried wherever a moment survives, and the relaxation keeps the starting symmetry unless such an order lowers it. All this is at 0 K, for perfectly ordered crystals, without zero-point energy, spin–orbit coupling, a Hubbard U or long-range dispersion forces. VASP gives the energies, forces and stresses, and our own optimiser moves the atoms and the cell, with the stress corrected for the finite cutoff."}, "structure": {"cell": {"a": 7.13, "b": 4.298, "c": 6.531}, "sites": [["Li", "4c", 0.155, 0.25, 0.1112], ["B", "4c", 0.3085, 0.25, 0.4229], ["H", "4c", 0.4046, 0.25, 0.2661], ["H", "4c", 0.4083, 0.25, 0.5764], ["H", "8d", 0.2058, 0.0208, 0.4206]], "relaxed_in": "PBEsol", "starting_structure": "a calculated one from the Materials Project", "before_relaxation": {"space_group": "Pnma", "cell": {"a": 6.951, "b": 4.338, "c": 6.62}, "sites": [["Li", "4c", 0.1598, 0.25, 0.1091], ["B", "4c", 0.3035, 0.25, 0.4283], ["H", "4c", 0.3998, 0.25, 0.2741], ["H", "4c", 0.4082, 0.25, 0.5756], ["H", "8d", 0.199, 0.0253, 0.4274]]}}, "values": {"volume_Å3_per_atom": 8.34, "density_g_per_cm3": 0.72, "formation_energy_eV_per_atom": -0.343, "band_gap_eV": 6.69, "least_direct_gap_eV": 6.76, "magnetic_order": "none"}, "notes_on_the_results": {"notes": ["Relaxed LiBH₄: space group Pnma, 24 atoms in the primitive cell, 8.34 Å³ per atom, 0.72 g/cm³", "Neighbours: Li has 9 H at 1.96 to 2.28 Å. B has 4 H at 1.23 Å. H1 has 1 B at 1.23 Å and 2 Li at 1.96 and 2.05 Å. H2 has 1 B at 1.23 Å and 3 Li (1 at 2.14 and 2 at 2.21 Å). H3 has 1 B at 1.23 Å and 2 Li at 1.97 and 2.28 Å. The shortest Li–B distance is 2.31 Å and Li–Li 3.41 Å.", "Formation energy: −0.343 eV per atom, from bcc Li (space group Im-3m), α-rhombohedral B (space group R-3m) and H₂ molecules.", "Magnetism: no moments survive from a start with parallel spins.", "Band gap (PBEsol): 6.69 eV, indirect, from Γ to a point near k = (0, 0.38, 0). The least direct gap is 6.76 eV, at a point near k = (0, 0, 0.17). Here k is in the reciprocal axes of the conventional cell."]}, "run_times": {"this_calculation": ["VASP, PBEsol single point, 2 runs (24 atoms): 19 s (90 k-points) and 21 s (24 k-points, spin-polarised, light settings) on 32 vCPUs (AMD EPYC).", "The learned potential PET-OMat, finite-difference Hessian to precondition DFT's relaxation (24 atoms): 10 s on 4 vCPUs (Intel Xeon).", "VASP, PBEsol relaxation (24 atoms, 24 k-points, 3 steps): 22 s on 32 vCPUs (AMD EPYC).", "VASP, PBEsol single point with band energies (24 atoms, 48 k-points, bands at 105 k-points): 59 s on 32 vCPUs (AMD EPYC).", "Together these used 65 vCPU-minutes."]}}